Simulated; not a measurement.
{"formula": "InP", "space_group": "F-43m", "property": "an error bar on a formation energy", "method": {"name": "BEEF-vdW's ensemble, starting from the crystal as relaxed in r²SCAN+rVV10", "program": "VASP 6.6.1", "settings": {"compare": "elements"}, "run_in": "BEEF-vdW", "as_run": ["Energies in BEEF-vdW, by VASP. Each spread is one standard deviation over its ensemble of functionals, with the structures and densities held.", "The crystal was relaxed again in BEEF-vdW, and its volume grew by 4.6%."], "by_quantity": ["formation energy: BEEF-vdW, with its ensemble's spread"], "in_general": "The crystal, its elements and competing phases are relaxed in BEEF-vdW, a trained functional with an ensemble of variants (Wellendorff et al., 2012). Of our 124 nonmagnetic compounds, 65% had a measured enthalpy within one spread. BEEF-vdW's formation enthalpies were 0.18 eV per atom too shallow for insulators, 0.12 for carbides, nitrides and borides, and about right for intermetallics. The spread misses errors that all variants share, as in NiO. VASP gives the energies, their parts, forces and stresses, and ASE makes the ensemble's members from the parts. Our own scripts step the structures to their minima, take differences between phases, and work out the members' spread and shares."}, "notes": ["Energies in BEEF-vdW, by VASP. Each spread is one standard deviation over its ensemble of functionals, with the structures and densities held.", "It wasn't set against any competing phase."], "structure": {"cell": {"a": 5.886}, "sites": [["In", "4a", 0, 0, 0], ["P", "4c", 0.25, 0.25, 0.25]], "relaxed_in": "r²SCAN+rVV10", "starting_structure": "a measured one from the Crystallography Open Database"}, "values": {"formation_energy_in_BEEF-vdW_in_eV_per_atom": -0.23, "spread_of_the_formation_energy_over_BEEF-vdW's_ensemble_in_eV_per_atom": 0.053}, "notes_on_the_results": {"notes": ["The crystal was relaxed again in BEEF-vdW, and its volume grew by 4.6%.", "Formation energy: −0.230 eV per atom, with a spread of 0.053, from tetragonal In (space group I4/mmm) and black P (space group Cmce; measured enthalpies start from red P or else from white P, which lies higher)."], "on_the_method": {"uncertainty_of_the_calculation": {"formation energy": "0.05 eV per atom"}}}, "run_times": {"this_calculation": ["VASP, BEEF-vdW single point, 2 runs (2 atoms): 12 s (7×7×7 k-mesh) and 14 s (5×5×5 k-mesh, light settings) on 16 vCPUs.", "The learned potential PET-OMat, finite-difference Hessian to precondition DFT's relaxation (2 atoms): 9 s on 4 vCPUs (AMD EPYC).", "VASP, BEEF-vdW relaxation (2 atoms, 6×6×6 k-mesh, 3 steps): 34 s on 16 vCPUs (AMD EPYC).", "VASP, BEEF-vdW single point with its error ensemble, 3 runs: from 16 s (2 atoms, 7×7×7 k-mesh) to 27 s (4 atoms, 216 k-points) on 16 vCPUs (AMD EPYC), summing to 67 s.", "Together these used 34 vCPU-minutes."]}}